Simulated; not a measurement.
{"formula": "Rb3LiTh2S6", "space_group": "C2/m", "property": "relaxed structure and formation energy", "method": {"name": "r²SCAN+rVV10", "program": "our DFT code"}, "notes": ["A learned potential took the relaxation's first steps, and DFT finished it. No distortion of lower symmetry was looked for, except any that an order of spins or orbitals brings, so the crystal may be unstable against one.", "The values with spin–orbit coupling rest on a further run, with no atom moved. All the others leave it out. In our tests on ThN and ThTe, the coupling raised the formation energy by 0.01 eV per atom in our DFT code, but by 0.06 and 0.03 in VASP.", "The hull is built from a list of measured and predicted phases of these elements, in the same method. Most of those were relaxed by a learned potential and then loosely by DFT, which in a few left the potential's cell as it was.", "In our tests the cohesive energies of Th to Cm missed by up to 1 eV per atom.", "A label such as Rb1 counts that element's sites, in the structure's order.", "The formation energy is relative to bcc Rb, bcc Li, fcc Th and orthorhombic S₈.", "Our list of phases has no other structure of this formula, so none was compared.", "Thorium has no stable isotope, so this crystal is radioactive.", "The gap in r²SCAN+rVV10 is typically 20 to 30% too narrow, by our tests."], "structure": {"cell": {"a": 7.209, "b": 12.507, "c": 7.954, "beta": 107.31}, "sites": [["Rb", "2a", 0, 0, 0], ["Rb", "4g", 0, 0.342, 0], ["Li", "2d", 0, 0.5, 0.5], ["Th", "4h", 0, 0.1672, 0.5], ["S", "4i", 0.2208, 0, 0.6936], ["S", "8j", 0.24, 0.326, 0.6999]], "relaxed_in": "r²SCAN+rVV10", "before_relaxation": {"source": "a calculated one from the Alexandria database", "space_group": "C2/m", "cell": {"a": 7.284, "b": 12.63, "c": 8.033, "beta": 107.39}, "sites": [["Rb", "2a", 0, 0, 0], ["Rb", "4g", 0, 0.3409, 0], ["Li", "2d", 0, 0.5, 0.5], ["Th", "4h", 0, 0.1672, 0.5], ["S", "4i", 0.2168, 0, 0.6921], ["S", "8j", 0.2403, 0.3248, 0.6965]]}}, "values": {"formation_energy_eV_per_atom": -1.931, "energy_above_hull_meV_per_atom": 21, "cohesive_energy_eV_per_atom": 4.87, "band_gap_eV": 3.22, "gap_is_direct": false, "least_direct_gap_eV": 3.26, "density_g_per_cm3": 4.46, "volume_Å3_per_atom": 28.53, "magnetic_order": "none", "formation_energy_with_spin_orbit_eV_per_atom": -1.931, "band_gap_with_spin_orbit_eV": 3.19, "least_direct_gap_with_spin_orbit_eV": 3.22, "dimensions_of_bonding": 3, "is_polar": false, "nearest_neighbours_Å": {"Th–S": 2.8, "Li–S": 2.88, "Rb–S": 3.28}, "neighbours": {"Rb1": "6 S (2 at 3.28 and 4 at 3.36 Å) [RbS₆ octahedron, angles 76 to 104°]", "Rb2": "6 S (4 at 3.31 and 2 at 3.35 Å) [RbS₆ octahedron, angles 75 to 107°]", "Li": "6 S (2 at 2.88 and 4 at 2.94 Å) [LiS₆ octahedron, angles 84 to 96°]", "Th": "6 S at 2.80 Å [ThS₆ octahedron, angles 83 to 94°]", "S1": "2 Th at 2.80 Å, 1 Li at 2.88 Å and 3 Rb (1 at 3.28 and 2 at 3.31 Å)", "S2": "2 Th at 2.80 Å, 1 Li at 2.94 Å and 3 Rb (1 at 3.31, 1 at 3.35 and 1 at 3.36 Å)"}, "shortest_distances_of_other_pairs_Å": {"Rb–Rb": 3.95}, "lowest_mixture_of_other_formulas": [{"formula": "Rb2ThS3", "space_group": "C2/m", "share_of_atoms": 0.5, "formation_energy_eV_per_atom": -1.954, "structure_is_from": "Alexandria"}, {"formula": "RbLiThS3", "space_group": "Cmcm", "share_of_atoms": 0.5, "formation_energy_eV_per_atom": -1.951, "structure_is_from": "OQMD"}], "energy_above_that_mixture_meV_per_atom": 21}, "notes_on_the_results": {"notes": ["Through its 6 S, Li shares edges with 6 Th. Through its 6 S, Th shares edges with 3 Li and 3 Th. That count leaves out Rb.", "No moments survive from a start with parallel spins.", "The band gap is indirect, from a point near k = (0.37, 0.39, −0.18) to the zone-boundary point k = (0.5, 0.5, −0.5). At their nearest, the two edges' k-points lie 0.26 Å⁻¹ apart. The least direct gap lies at the zone-boundary point k = (0, 1, 0). Here k is in the reciprocal axes of the conventional cell."], "on_the_method": {"known_error": "On compounds with a large volume per atom in our tests, it missed measured formation enthalpies by 0.06 eV per atom and volumes by 1.7% on average. Its competing phases and elements may have used any of our builds. Put on one zero, their energies agreed within 0.13 meV per atom in nine of ten, but about one magnetic run in fifty ended in another state."}}, "run_times": {"relaxation_and_ground_state": ["The learned potential PET-MAD, first guess at the structure, which DFT may not use (12 atoms): 10 s on 4 vCPUs (AMD EPYC).", "Our DFT code, r²SCAN+rVV10 single point, 2 runs (12 atoms): 13 s (3×3×3 k-mesh) and 18 s (30 k-points, spin-polarised) on 4 vCPUs (Intel Xeon).", "Our DFT code, r²SCAN+rVV10 relaxation, 2 runs (12 atoms): 9 s (30 k-points, 6 steps) and 9 s (108 k-points, 2 steps) on 16 vCPUs (Intel Xeon).", "Our DFT code, r²SCAN+rVV10 single point with band energies, 3 runs (12 atoms, 30 k-points): from 8 s (bands at 30 k-points) to 12 s (bands at 70 k-points) on 16 vCPUs (Intel Xeon), summing to 31 s.", "Our DFT code, r²SCAN+rVV10 single point with band energies (12 atoms, 30 k-points, bands at 15 k-points): 12 s on 4 vCPUs (Intel Xeon).", "Our DFT code, r²SCAN+rVV10+SOC single point with band energies (12 atoms, 3×3×3 k-mesh, bands at 10 k-points): 24 s on 16 vCPUs (Intel Xeon).", "Together these used 23 vCPU-minutes."]}}